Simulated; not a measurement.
{"material": "amorphous SiO₂/largely crystalline HfO₂ with an oxide layer of Sm", "family": "dipole layers between amorphous silica and largely crystalline hafnia", "design": {"dopant": "Sm", "codopant": null, "share": 50}, "added_cations_1e14_per_cm2": {"Sm": 7.26}, "method": "Learned potentials made this structure. NEP89 quenched the two films, and PET-MAD relaxed them, and then, with every mass set to 25 u, melted the middle of the stack at 5000 K, held it at 3200 K for 4.5 ps, cooled it to 1400 K in 9 ps and then to 100 K, and relaxed it. r²SCAN in our DFT code at 500 eV (PAW, Γ point, dipole correction) then relaxed it for up to 12 steps, towards 0.12 eV/Å. Atoms tagged 0 stayed where the potentials put them, and those tagged 2 moved as one body. The undoped stacks' and crystalline oxides' values were calculated beforehand in our DFT code, with the same PAW files. A threshold shift is the vacuum step of a blank, which is the same stack with a layer of HfO₂, less this stack's. The learned potential is poor for open 4f shells, so it melted Y in place of Sm, and only the DFT relaxation tells the two apart. There Sm is trivalent, with its 4f electrons held in the core, so their levels are left out of the gap.", "check_against_measurements": "This method missed its check: for six elements, differences between mean shifts were 0.32 V off, where 0.25 was allowed and predicting no change gives 0.44. That supports a large change's direction, and not its size. The other quantities are unchecked. No measured shift was compared for Sm.", "limits": "There is no silicon channel, gate metal or fixed charge, and the layer was put at the interface by hand. The potentials have no explicit long-range electrostatics. PET-MAD's energies favour large dipoles more than r²SCAN's do, so it probably exaggerates differences between layers. The slab's free faces can set its gap. The melt's height is fixed by an assumed volume for each oxide, which the added thickness mostly repeats.", "note": "This is one small glass. Its step scatters from glass to glass by 0.6 to 1.2 V, depending on the layer, so only the mean of many is a prediction. A state's shares are as our DFT code divides it among the atoms, and another division would give other shares.", "caution": "Some of these results are doubtful; see the notes after them.", "zero_of_the_shifts": "The blank only adds HfO₂ to HfO₂, which should shift nothing, yet its vacuum step lies 0.26 ± 0.05 V from that of the stack with no layer, for an unknown cause. So the zero of these shifts is unsure by about that much, and those from the blank were mostly more negative than the measured ones.", "threshold_shift_of_all_cells_V": {"mean": -0.612, "standard_error": 0.08, "cells": 127, "mean_from_the_stack_with_no_layer": -0.344}, "r2SCAN": {"vacuum_step_hafnia_less_silica_eV": -0.646, "slab_gap_eV": 4.362, "highest_filled_state_shares": {"Si": 0.0, "O": 0.94, "Hf": 0.03, "Sm": 0.03}, "lowest_empty_state_shares": {"Si": 0.0, "O": 0.41, "Hf": 0.58, "Sm": 0.01}, "threshold_shift_V": -1.375, "largest_force_left_eV_per_angstrom": 0.119, "dopants": {"Sm": {"effective_coordination_number": 5.47, "oxygen_bond_angstrom": 2.343, "share_of_its_oxygens_on_Si": 0.23, "share_of_its_oxygens_on_Hf": 0.77}}, "Si_O_Si_bridges": 45, "oxygens_on_one_Si": 6, "O_O_bonds": 0}, "structure_from_the_learned_potentials": {"cell_angstrom": [10.5, 10.5, 29.0], "elements": "Si O O Si O O Si O O O O O O O O O O O Si Si O Si O O O O Si Si O O Si O O Si Si O Si O Si Si O O O O Si Si O O O O O O O Si Si O O O Si Si Si O O Si O O O Si O O O Si O Hf Hf O Hf O O O Hf O O Hf O O O O O O Hf Hf Hf O O O O Hf O Hf Hf O O Hf Hf O O Hf O Hf Hf O Hf O Hf O Hf O O O O O Hf O O Hf O O O Hf O O O O O O O O O O O Hf O Hf Sm O O Sm Sm O O O O Sm O O O Sm O Sm O Sm O Sm", "tags": "11011001011100100110111101100100010001010000011110010010001101101000101011122212211221222112121122221112122112222112111122112212112121122122111211111111111111111111", "positions_angstrom": [[5.197, 9.1, 10.737], [3.772, 6.567, 9.749], [6.627, 9.704, 5.316], [8.4, 3.314, 11.217], [10.31, 8.48, 13.13], [6.718, 4.893, 7.51], [4.509, 2.993, 8.224], [5.879, 2.927, 9.062], [7.6, 8.615, 7.608], [10.496, 0.619, 12.43], [8.475, 6.611, 13.833], [7.75, 10.379, 9.691], [5.556, 5.339, 5.173], [1.045, 4.351, 5.834], [4.089, 9.704, 9.738], [8.348, 3.036, 8.174], [1.243, 9.675, 5.447], [7.619, 4.39, 10.232], [1.173, 6.035, 11.065], [0.204, 8.68, 6.224], [5.178, 5.61, 12.045], [7.383, 0.319, 11.212], [2.434, 10.252, 12.274], [0.937, 7.198, 9.948], [4.457, 6.346, 7.293], [7.594, 1.892, 11.338], [4.056, 6.493, 11.363], [7.862, 9.688, 6.393], [9.864, 2.401, 6.137], [1.346, 4.575, 10.364], [4.021, 10.445, 8.333], [7.293, 3.114, 5.725], [2.915, 6.08, 5.2], [0.806, 3.107, 9.85], [3.371, 5.82, 8.356], [4.822, 3.277, 6.644], [7.117, 3.914, 8.754], [9.091, 8.165, 9.709], [1.555, 5.878, 6.09], [9.997, 6.884, 13.454], [3.652, 4.265, 8.773], [3.831, 10.454, 5.213], [1.917, 5.953, 7.671], [3.85, 1.557, 8.422], [6.113, 4.17, 6.172], [1.272, 0.375, 11.367], [6.366, 8.241, 9.973], [10.476, 6.035, 12.152], [4.451, 8.092, 11.788], [1.891, 1.73, 6.066], [5.171, 9.845, 7.351], [1.539, 1.8, 10.541], [8.015, 0.734, 6.882], [0.844, 2.901, 6.57], [9.6, 9.947, 13.137], [9.223, 9.119, 5.715], [2.683, 10.059, 7.498], [0.941, 3.118, 8.184], [0.163, 8.533, 9.42], [7.698, 8.815, 9.21], [2.395, 0.167, 6.011], [3.296, 6.666, 14.756], [8.324, 8.171, 16.969], [8.362, 2.306, 6.703], [0.683, 9.813, 10.257], [4.749, 7.971, 5.294], [0.517, 7.113, 5.832], [4.431, 6.442, 5.679], [8.202, 9.941, 12.309], [0.293, 8.938, 7.831], [9.823, 3.038, 10.512], [5.069, 9.499, 5.752], [2.917, 5.037, 16.979], [4.887, 2.317, 19.244], [1.498, 8.888, 19.764], [3.638, 9.191, 22.007], [4.755, 7.442, 22.296], [6.12, 0.44, 23.769], [5.5, 5.581, 17.98], [3.636, 5.696, 22.008], [4.753, 0.441, 22.294], [0.261, 6.053, 17.445], [5.602, 9.651, 17.657], [7.418, 9.185, 23.397], [3.638, 2.193, 22.006], [10.027, 7.585, 20.113], [8.888, 5.688, 22.008], [6.164, 2.185, 21.81], [8.562, 0.435, 23.819], [8.439, 5.522, 18.748], [0.093, 5.669, 19.416], [2.17, 9.19, 23.401], [3.459, 5.739, 18.968], [3.314, 3.943, 23.82], [4.83, 7.227, 20.094], [4.556, 2.533, 17.242], [8.562, 3.934, 23.818], [4.752, 3.944, 22.294], [8.567, 7.437, 23.825], [7.415, 2.185, 23.395], [3.613, 9.491, 16.963], [0.265, 6.457, 14.831], [10.388, 0.556, 20.202], [2.167, 2.192, 23.396], [4.756, 6.045, 16.048], [0.871, 3.942, 23.77], [8.889, 9.185, 22.007], [1.796, 6.759, 16.173], [8.785, 0.171, 17.434], [10.006, 7.437, 22.299], [10.002, 3.937, 22.295], [0.918, 9.18, 21.817], [7.418, 5.686, 23.397], [7.572, 10.224, 19.62], [5.707, 9.215, 19.626], [3.319, 7.444, 23.827], [1.13, 2.449, 19.788], [7.232, 7.758, 19.482], [5.006, 0.54, 20.201], [2.9, 2.02, 19.099], [6.166, 9.183, 21.813], [6.126, 7.437, 23.77], [6.357, 3.032, 16.437], [4.724, 4.188, 20.064], [6.121, 3.94, 23.768], [2.167, 5.692, 23.4], [0.302, 2.08, 18.05], [0.914, 2.185, 21.812], [6.826, 2.694, 18.444], [8.857, 8.912, 18.741], [6.165, 5.687, 21.812], [5.338, 4.293, 15.169], [0.915, 5.686, 21.814], [10.016, 3.795, 20.181], [1.954, 6.954, 19.556], [3.313, 0.443, 23.819], [8.887, 2.184, 22.004], [3.544, 7.369, 17.345], [0.876, 7.436, 23.775], [0.872, 0.442, 23.77], [0.407, 9.15, 18.167], [6.662, 5.889, 19.598], [3.226, 9.444, 19.037], [10.003, 0.436, 22.295], [9.057, 2.418, 14.562], [7.064, 1.496, 15.465], [1.844, 4.422, 19.318], [8.655, 1.606, 19.091], [6.74, 5.287, 13.592], [2.524, 6.367, 11.944], [0.454, 2.24, 15.438], [1.894, 8.752, 15.698], [4.68, 9.418, 15.186], [7.035, 9.768, 15.966], [8.043, 4.075, 15.7], [6.432, 6.74, 15.36], [8.382, 3.8, 12.765], [0.327, 0.152, 16.433], [2.509, 0.609, 16.655], [8.73, 6.133, 16.337], [9.263, 10.431, 14.648], [3.187, 8.786, 13.757], [5.845, 10.362, 11.516], [2.259, 2.739, 16.888]]}, "structure_after_r2SCAN": {"cell_angstrom": [10.5, 10.5, 29.0], "elements": "Si O O Si O O Si O O O O O O O O O O O Si Si O Si O O O O Si Si O O Si O O Si Si O Si O Si Si O O O O Si Si O O O O O O O Si Si O O O Si Si Si O O Si O O O Si O O O Si O Hf Hf O Hf O O O Hf O O Hf O O O O O O Hf Hf Hf O O O O Hf O Hf Hf O O Hf Hf O O Hf O Hf Hf O Hf O Hf O Hf O O O O O Hf O O Hf O O O Hf O O O O O O O O O O O Hf O Hf Sm O O Sm Sm O O O O Sm O O O Sm O Sm O Sm O Sm", "tags": "11011001011100100110111101100100010001010000011110010010001101101000101011122212211221222112121122221112122112222112111122112212112121122122111211111111111111111111", "positions_angstrom": [[5.216, 9.177, 10.736], [3.721, 6.639, 9.705], [6.627, 9.704, 5.316], [8.396, 3.477, 11.154], [10.407, 8.75, 13.005], [6.718, 4.893, 7.51], [4.509, 2.993, 8.224], [5.884, 2.924, 9.06], [7.6, 8.615, 7.608], [10.489, 0.847, 12.315], [8.447, 7.04, 13.695], [7.658, 10.515, 9.574], [5.556, 5.339, 5.173], [1.045, 4.351, 5.834], [4.09, 9.711, 9.728], [8.348, 3.036, 8.174], [1.243, 9.675, 5.447], [7.597, 4.513, 10.164], [1.147, 6.205, 11.034], [0.204, 8.68, 6.224], [5.117, 5.661, 11.915], [7.363, 0.466, 11.11], [2.456, 10.51, 12.067], [0.974, 7.404, 9.954], [4.457, 6.346, 7.293], [7.618, 2.032, 11.328], [4.009, 6.588, 11.313], [7.862, 9.688, 6.393], [9.864, 2.401, 6.137], [1.287, 4.77, 10.28], [4.021, 10.445, 8.333], [7.293, 3.114, 5.725], [2.915, 6.08, 5.2], [0.792, 3.278, 9.815], [3.371, 5.82, 8.356], [4.822, 3.277, 6.644], [7.117, 3.914, 8.754], [9.092, 8.332, 9.746], [1.555, 5.878, 6.09], [9.992, 7.176, 13.361], [3.652, 4.265, 8.773], [3.831, 10.454, 5.213], [1.917, 5.953, 7.671], [3.85, 1.557, 8.422], [6.113, 4.17, 6.172], [1.247, 0.607, 11.248], [6.394, 8.322, 9.995], [10.436, 6.252, 12.095], [4.46, 8.165, 11.759], [1.891, 1.73, 6.066], [5.171, 9.845, 7.351], [1.574, 2.033, 10.506], [8.015, 0.734, 6.882], [0.844, 2.901, 6.57], [9.592, 10.167, 12.99], [9.223, 9.119, 5.715], [2.683, 10.059, 7.498], [0.941, 3.118, 8.184], [0.155, 8.692, 9.426], [7.691, 8.915, 9.2], [2.395, 0.167, 6.011], [3.183, 6.982, 14.671], [8.269, 8.645, 16.862], [8.362, 2.306, 6.703], [0.63, 10.056, 10.14], [4.749, 7.971, 5.294], [0.517, 7.113, 5.832], [4.431, 6.442, 5.679], [8.242, 10.039, 12.105], [0.293, 8.938, 7.831], [9.807, 3.179, 10.454], [5.069, 9.499, 5.752], [2.855, 5.531, 16.954], [4.754, 2.866, 19.076], [1.363, 9.471, 19.637], [3.467, 9.768, 21.844], [4.584, 8.02, 22.132], [5.949, 1.017, 23.605], [5.422, 6.152, 17.878], [3.465, 6.273, 21.844], [4.582, 1.019, 22.13], [0.202, 6.522, 17.376], [5.486, 10.145, 17.511], [7.248, 9.762, 23.233], [3.467, 2.771, 21.842], [9.879, 8.153, 19.984], [8.717, 6.266, 21.844], [5.993, 2.763, 21.646], [8.392, 1.013, 23.655], [8.326, 6.054, 18.647], [0.008, 6.232, 19.351], [1.999, 9.767, 23.237], [3.354, 6.299, 18.908], [3.143, 4.521, 23.656], [4.698, 7.799, 19.952], [4.449, 2.903, 17.064], [8.392, 4.511, 23.654], [4.581, 4.522, 22.13], [8.396, 8.015, 23.661], [7.244, 2.762, 23.231], [3.528, 9.954, 16.839], [0.233, 6.757, 14.742], [10.309, 1.082, 20.034], [1.996, 2.769, 23.232], [4.693, 6.519, 15.97], [0.7, 4.519, 23.606], [8.718, 9.762, 21.844], [1.726, 7.164, 16.115], [8.666, 0.692, 17.266], [9.836, 8.014, 22.136], [9.832, 4.514, 22.131], [0.747, 9.758, 21.653], [7.247, 6.263, 23.233], [7.432, 10.8, 19.479], [5.598, 9.785, 19.48], [3.148, 8.021, 23.663], [1.023, 3.027, 19.627], [7.106, 8.323, 19.324], [4.851, 1.106, 20.032], [2.776, 2.618, 18.924], [5.995, 9.761, 21.649], [5.955, 8.015, 23.606], [6.213, 3.404, 16.252], [4.599, 4.745, 19.914], [5.95, 4.517, 23.604], [1.996, 6.27, 23.236], [0.2, 2.676, 17.878], [0.743, 2.763, 21.648], [6.661, 3.282, 18.251], [8.728, 9.485, 18.608], [5.994, 6.264, 21.648], [5.208, 4.759, 15.104], [0.744, 6.263, 21.65], [9.877, 4.345, 20.03], [1.833, 7.538, 19.437], [3.142, 1.02, 23.655], [8.716, 2.762, 21.84], [3.454, 7.86, 17.221], [0.705, 8.014, 23.612], [0.701, 1.019, 23.606], [0.273, 9.634, 18.05], [6.553, 6.456, 19.485], [3.084, 9.988, 18.874], [9.832, 1.013, 22.131], [8.921, 2.698, 14.377], [6.87, 1.873, 15.239], [1.741, 5.006, 19.308], [8.547, 2.231, 18.926], [6.705, 5.612, 13.506], [2.492, 6.488, 11.916], [0.384, 2.617, 15.211], [1.782, 9.142, 15.6], [4.582, 9.785, 15.05], [6.883, 10.072, 15.707], [7.891, 4.453, 15.495], [6.336, 7.249, 15.209], [8.379, 4.095, 12.628], [0.243, 0.511, 16.232], [2.439, 1.04, 16.46], [8.646, 6.535, 16.284], [9.145, 10.685, 14.451], [3.077, 9.064, 13.636], [5.84, 10.483, 11.471], [2.141, 3.236, 16.626]]}, "notes_on_the_results": {"known_limit": "Where our DFT code holds a lanthanide's 4f shell in the core, it uses pslibrary's PAW files with an added f projector. That projector was set by agreement with VASP, so a repeat in VASP isn't wholly independent. "}, "run_times": ["melt and quench of 2 cells with the learned potential PET-MAD, 64 runs (164 atoms): 2,172 to 5,386 s each on 4 vCPUs (AMD EPYC, Intel Xeon).", "r²SCAN relaxation in our DFT code, 128 runs (164 atoms): 154 to 1,190 s each on 16 vCPUs (AMD EPYC, Intel Xeon).", "HSE06 single point in our DFT code, 4 runs (164 atoms): 457 to 624 s each on 16 vCPUs (AMD EPYC)."]}